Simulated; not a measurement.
{"formula": "HfZr2Sn2", "space_group": "P4/mbm", "property": "electric field gradients and quadrupole couplings", "method": {"name": "r²SCAN", "program": "dft", "known_error": "In our tests on 74 crystals, 83 quadrupole couplings of various elements lay typically 10% from the measured ones, and within 25% four times in five, though small ones can be far off."}, "notes": ["The gradients are for atoms at rest. Vzz is the tensor's principal value of largest size. A coupling is the size of eQVzz/h, for the isotope's tabulated quadrupole moment Q (Stone, IAEA, INDC(NDS)-0833, 2021).", "Spin–orbit coupling is left out, which can move the gradients at and beside Hf and Sn. In our tests it moved some heavy elements' by next to nothing, and Bi's in Bi₂Se₃ by over half."], "caution": "Some of these results are doubtful; see the notes after them.", "values": {"sites": {"Hf": {"Vzz_1e21_V_per_m2": -1.73, "asymmetry": 0.0, "Vzz_axis": "along c", "isotope": "177Hf", "quadrupole_coupling_size_MHz": 141, "highest_NQR_line_MHz": 30.3}, "Zr": {"Vzz_1e21_V_per_m2": 0.96, "asymmetry": 0.15, "isotope": "91Zr", "quadrupole_coupling_size_MHz": 4.07, "highest_NQR_line_MHz": 1.21}, "Sn": {"Vzz_1e21_V_per_m2": 9.1, "asymmetry": 0.41}}}, "structure": {"cell": {"a": 7.61, "c": 3.893}, "sites": [["Hf", "2a", 0, 0, 0], ["Zr", "4h", 0.1669, 0.6669, 0.5], ["Sn", "4g", 0.3645, 0.8645, 0]], "relaxed_in": "r²SCAN", "starting_structure": "a calculated one from the Alexandria database"}, "ground_state": {"method": "r²SCAN", "program": "dft", "energy_above_hull_meV_per_atom": 63, "magnetic_order": "none"}, "notes_on_the_results": {"notes": ["At Zr and Sn, a coarser mesh of k-points may change the gradient by up to a quarter, or by 0.04 × 10²¹ V/m² where it is small."]}, "run_times": {"this_property": ["r²SCAN single point with electric field gradients (10 atoms, 1,782 k-points): 24 s on 16 vCPUs (Intel Xeon).", "r²SCAN single point with electric field gradients (10 atoms, 792 k-points): 29 s on 4 vCPUs (AMD EPYC).", "Together these used 8.3 vCPU-minutes."]}}